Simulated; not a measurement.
{"formula": "RbCoNbSe3", "space_group": "P2_1/m", "property": "refractive index and optical absorption", "method": {"name": "r²SCAN by independent particles, moved to HSE06's gap, without excitons, local fields, phonons or spin–orbit coupling", "program": "dft", "known_error": "We have no test on magnets, and in our tests on 54 other crystals with direct gaps over 1.2 eV, it missed the refractive index measured below the gap by 3% on average."}, "notes": ["HSE06 can open a false gap in a magnetic chalcogenide, pnictide or intermetallic compound of V, Cr, Fe, Co or Ni that is really a metal, or make a real gap far too wide: in one of our tests three times the measured one.", "The onsets share the error of HSE06's gap. In our tests on 44 magnetic insulators of 3d metals, HSE06 missed the measured gap, mostly an edge of absorption, by 0.7 eV on average, and was usually too wide.", "The remaining notes are on the crystal's structure and ground state.", "r²SCAN's large moments can open a gap in a chalcogenide or pnictide of Fe, Co or Ni that is really a metal, as FeSe is, though a real gap may also be over twice as wide.", "r²SCAN can choose the wrong magnetic order, or give one to a crystal that really has none.", "r²SCAN puts the magnetic metals Cr, Fe and Co too low in energy beside many of their compounds, so this crystal's energy above the hull may be too high."], "caution": "Some of these results are doubtful; see the notes after them.", "values": {"refractive_index_at_long_wavelengths": 3.1, "electronic_permittivity": 9.59, "refractive_index_at_589_nm": 3.24, "refractive_index_at_589_nm_by_polarisation": {"along b": 3.2, "at 22° from a": 2.67, "at 48° from c": 3.91}, "birefringence_at_long_wavelengths": 0.912, "birefringence_at_589_nm": 1.24, "abbe_number": null, "onset_of_direct_absorption_at_1_per_μm_eV": 1.22, "onset_above_band_gap_eV": 0.17, "onset_of_direct_absorption_at_10_per_μm_eV": 1.51, "direct_absorption_at_589_nm_per_μm": 22, "efficiency_of_an_ideal_solar_cell_0.5_μm_thick_by_direct_absorption_percent": 26.9}, "structure": {"cell": {"a": 9.01, "b": 3.708, "c": 9.861, "beta": 116.68}, "sites": [["Rb", "2e", 0.2455, 0.25, 0.2582], ["Co", "2e", 0.086, 0.25, 0.6079], ["Nb", "2e", 0.7042, 0.25, 0.1755], ["Se", "2e", 0.1115, 0.25, 0.8577], ["Se", "2e", 0.5281, 0.25, 0.8652], ["Se", "2e", 0.7834, 0.25, 0.4572]], "relaxed_in": "r²SCAN", "starting_structure": "a calculated one from the Alexandria database"}, "ground_state": {"method": "r²SCAN", "program": "dft", "energy_above_hull_meV_per_atom": 35, "magnetic_order": "antiferromagnetic"}, "notes_on_the_results": {"notes": ["Every transition is moved up by 0.79 eV, which makes the least direct gap 1.21 eV, as in HSE06. The band gap in HSE06 is 1.05 eV, and without phonons nothing is absorbed between the two.", "The transition across r²SCAN's least direct gap is weak: its Kane energy 2|p|²/m is 0.03 eV, as a mean over polarisations. The first transition at that point whose mean Kane energy is 1 eV or more lies 0.67 eV higher.", "The polarisations' onsets lie close together: their spread, from where one reaches 1 per μm to where all do, is 0.05 eV.", "Up to 8 eV, the mean ε₂, smoothed by 0.1 eV, has 5 peaks, of which the lowest in energy and the most prominent are 7.1 at 1.6 eV, 7.2 at 2.4 eV, 7.7 at 3.5 eV and 7.4 at 6.2 eV.", "Light of 589 nm lies above the direct gap, so the index there is the real part of a complex one, which we haven't tested and which can change fast with the wavelength. The mean index doesn't rise from 656 nm to 486, where it is 3.19 and 2.88, so it has no Abbe number.", "Sunlight (AM1.5G) offers 45.5 mA/cm² above the band gap of 1.05 eV, of which a film 500 nm thick on a mirror, with no reflection at its front, absorbs 38.5 by direct transitions. With only the radiative loss of a perfect absorber with that gap, a film's efficiency would be 26.9%. That is as uncertain as the absorption near the edge.", "The shift exceeds the gap that it corrects, so the strength of the absorption near the edge is uncertain. Where that absorption is strong, the index is uncertain too, even at long wavelengths. In a magnet one shift for all transitions is crude, and those within an ion's own shell, which colour many such crystals, are missing."]}, "run_times": {"this_property": ["HSE06 single point with band energies (24 atoms, 18 k-points, bands at 6 k-points, spin-polarised): 1.9 min on 32 vCPUs (Intel Xeon).", "r²SCAN single point with independent-particle optics (24 atoms, 160 k-points, 80-point k-mesh for the optics, 322 bands, k·p interpolation between the k-points, spin-polarised): 7.1 min on 16 vCPUs (Intel Xeon).", "r²SCAN single point with independent-particle optics (24 atoms, 160 k-points, 1 k-point for the optics, 70 empty bands, spin-polarised): 5.4 min on 16 vCPUs (Intel Xeon).", "Together these used 4.3 vCPU-hours."]}}